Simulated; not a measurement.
{"formula": "MgMn2O4", "space_group": "Cm", "property": "altermagnetism and spin splitting", "method": {"name": "r²SCAN+U (U = 1.7 eV on Mn)", "program": "dft", "known_error": "Its classing of a given order agreed with a second analysis for all 137 antiferromagnets in our tests, so it is as sure as the calculated order and structure."}, "notes": ["The remaining notes are on the crystal's structure and ground state.", "In our tests on oxides, the gap in r²SCAN with a U missed measured ones by 0.5 eV on average, and was about as often too wide as too narrow.", "r²SCAN+U can choose the wrong magnetic order, or give one to a crystal that really has none."], "structure": {"cell": {"a": 10.19, "b": 6.014, "c": 6.002, "beta": 125.16}, "sites": [["Mg", "2a", 0, 0, 0], ["Mg", "2a", 0.3756, 0, 0.6034], ["Mn", "2a", -0.0001, 0, 0.5021], ["Mn", "2a", 0.6223, 0, 0.3965], ["Mn", "4b", 0.2491, 0.2497, 0.0013], ["O", "2a", 0.2278, 0, 0.714], ["O", "2a", 0.2447, 0, 0.2005], ["O", "2a", 0.7564, 0, 0.8075], ["O", "2a", 0.773, 0, 0.2867], ["O", "4b", 0.0136, 0.2249, 0.7494], ["O", "4b", 0.4838, 0.2796, 0.2508]], "relaxed_in": "r²SCAN+U (U = 1.7 eV on Mn)", "starting_structure": "a calculated one from the Alexandria database"}, "values": {"is_altermagnet": false, "largest_spin_moment_within_a_sphere_μB": 3.94}, "ground_state": {"method": "r²SCAN+U", "program": "dft", "energy_above_hull_meV_per_atom": 18, "magnetic_order": "antiferromagnetic"}, "notes_on_the_results": {"notes": ["In the calculated order, spins are parallel out to 3.46 Å, and opposed in all of the Mn1–Mn2 pairs at 3.52 Å and in all of the Mn2–Mn3 pairs at 3.62 Å. An element's sites are numbered as they come in the structure. The real crystal's pattern can be another.", "It isn't an altermagnet, since a translation takes one spin's atoms to the other's, which makes the two spins' bands the same at every k-point. None of the orders that were searched is one.", "The remaining notes are on the crystal's structure and ground state.", "The crystal lies 18 meV per atom above another structure of this formula, a measured one (COD 1528844) in space group I4_1/amd."]}}